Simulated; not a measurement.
{"formula": "Ba2BiFeS5", "space_group": "Pnma", "property": "relaxed structure and ground state", "method": {"name": "AM05", "program": "VASP 6.6.1", "in_general": "The crystal is relaxed with density functional theory in VASP, a plane-wave PAW code, using AM05, a GGA functional, with spin. DFT starts from a learned potential's guess (PET-MAD or PET-OMat) where that lies near the starting structure, and from the starting structure too where the guess goes far. A few collinear magnetic orders are tried wherever a moment survives, and the relaxation keeps the starting symmetry unless such an order lowers it. All this is at 0 K, for perfectly ordered crystals, without zero-point energy, spin–orbit coupling, a Hubbard U or long-range dispersion forces. VASP gives the energies, forces and stresses, and our own optimiser moves the atoms and the cell, with the stress corrected for the finite cutoff.", "caveats": ["Spin–orbit coupling, which is left out, may narrow or close this gap. In our tests on 266 insulators with bismuth, pooled over methods from PBE and r²SCAN to hybrids and G₀W₀, it took 0.45 eV off the gap in the median, and up to 1.7."]}, "values": {"volume_Å3_per_atom": 25.85, "density_g_per_cm3": 4.99, "band_gap_eV": 0.66, "least_direct_gap_eV": 0.66, "magnetic_order": "antiferromagnetic", "net_spin_moment_μB_per_formula_unit": 0.0, "largest_atomic_spin_moment_μB": 3.16}, "structure": {"cell": {"a": 12.029, "b": 8.815, "c": 8.776}, "sites": [["Ba", "8d", 0.177, 0.0094, 0.1149], ["Bi", "4c", 0.4859, 0.25, 0.9667], ["Fe", "4c", 0.4046, 0.25, 0.3268], ["S", "4c", 0.0038, 0.25, 0.965], ["S", "4c", 0.225, 0.25, 0.3833], ["S", "4c", 0.285, 0.25, 0.8723], ["S", "8d", 0.0548, 0.5446, 0.6854]], "relaxed_in": "AM05", "starting_structure": "a measured one from the Crystallography Open Database", "before_relaxation": {"space_group": "Pnma", "cell": {"a": 12.121, "b": 8.913, "c": 8.837}, "sites": [["Ba", "8d", 0.1774, 0.0089, 0.1166], ["Bi", "4c", 0.4827, 0.25, 0.9673], ["Fe", "4c", 0.4052, 0.25, 0.3279], ["S", "4c", 0.0054, 0.25, 0.963], ["S", "4c", 0.2249, 0.25, 0.3835], ["S", "4c", 0.2854, 0.25, 0.8737], ["S", "8d", 0.0552, 0.5457, 0.6815]]}}, "measured": ["Measured at an unlisted temperature: a = 12.121 Å, b = 8.913 Å and c = 8.837 Å (Geng et al., Inorganic Chemistry, 2011; COD 4324723). The relaxed volume is 2.5% smaller. In the measured cell, the relaxed fractional coordinates put every atom within 0.04 Å of its measured place."], "notes_on_the_results": {"notes": ["Relaxed Ba₂BiFeS₅: space group Pnma, 36 atoms in the primitive cell, 25.85 Å³ per atom, 4.99 g/cm³", "Neighbours: Ba has 8 S at 3.22 to 3.31 Å [1 more S at 4.07 Å]. Bi has 6 S (3 at 2.55 to 2.68 and 3 at 3.03 to 3.16 Å) [1 more S at 3.79 Å]. Fe has 4 S (1 at 2.18, 1 at 2.22 and 2 at 2.25 Å) [FeS₄ tetrahedron]. S1 has 1 Fe at 2.18 Å and 4 Ba (2 at 3.23 and 2 at 3.25 Å). S2 has 1 Fe at 2.22 Å, 1 Bi at 3.16 Å and 4 Ba (2 at 3.22 and 2 at 3.28 Å). S3 has 1 Bi at 2.55 Å and 4 Ba (2 at 3.25 and 2 at 3.27 Å). S4 has 1 Fe at 2.25 Å, 2 Bi at 2.68 and 3.03 Å and 2 Ba at 3.30 and 3.31 Å. The shortest Bi–Fe distance is 3.31 Å and Ba–Fe 3.55 Å.", "Elemental S couldn't be calculated in AM05, so there is no formation energy.", "Magnetism: antiferromagnetic, with no net moment. Spins are opposed in all of the Fe–Fe pairs at 5.83 Å and in half at 6.16 Å. The moments within atomic spheres, whose radii are about 0.4 of each atom's shortest bond and so grow with it, are Fe ±3.16, S1 ±0.19, S2 ±0.16, S4 ±0.14 μB.", "This is the lowest state found from ten collinear starts. On the structure relaxed from parallel spins, rougher runs with fewer k-points give the states these energies in meV per Fe, by the share of Fe–Fe pairs that are opposed: this order (all at 5.85 Å and half at 6.16 Å), −34; half at 5.85 Å and half at 6.16 Å, −32; all at 5.85 Å and none at 6.16 Å, −28; all at 5.85 Å and all at 6.16 Å, −25; parallel, 0. With each relaxed and with the full k-points, this state lies 34 meV per Fe below parallel spins. The list leaves out further states, from −23 up.", "Band gap (AM05): 0.66 eV, direct. That is in the zone of the magnetic cell, which is twice as large as the crystal's primitive cell and folds its bands. Spin–orbit coupling, which is left out, may narrow or close this gap. In our tests on 266 insulators with bismuth, pooled over methods from PBE and r²SCAN to hybrids and G₀W₀, it took 0.45 eV off the gap in the median, and up to 1.7."]}, "run_times": {"this_calculation": ["The learned potential PET-OMat, first guess at the structure, which DFT may not use (36 atoms): 11 s on 4 vCPUs (AMD EPYC).", "VASP, AM05 single point, 17 runs: from 3.7 min (36 atoms, 18 k-points, light settings) to 63 min (72 atoms, 8 k-points, spin-polarised, light settings) on 32 vCPUs, summing to 6.0 h.", "The learned potential PET-OMat, finite-difference Hessian to precondition DFT's relaxation, 2 runs: 12 s (36 atoms) and 20 s (72 atoms) on 4 vCPUs (AMD EPYC).", "VASP, AM05 relaxation, 2 runs (spin-polarised): 29 min (36 atoms, 18 k-points, 3 steps) and 2.6 h (72 atoms, 9 k-points, 5 steps) on 32 vCPUs (Intel Xeon).", "VASP, AM05 single point with band energies (72 atoms, 12 k-points, bands at 69 k-points, spin-polarised): 8.3 h on 32 vCPUs (AMD EPYC).", "Together these used 558 vCPU-hours."]}}